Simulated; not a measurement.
{"formula": "Ag2CO3", "space_group": "C2/c", "property": "electric field gradients and quadrupole couplings", "method": {"name": "r²SCAN+rVV10", "program": "dft", "known_error": "In our tests on 74 crystals, 83 quadrupole couplings of various elements lay typically 10% from the measured ones, and within 25% four times in five, though small ones can be far off."}, "notes": ["The gradients are for atoms at rest. Vzz is the tensor's principal value of largest size. A coupling is the size of eQVzz/h, for the isotope's tabulated quadrupole moment Q (Stone, IAEA, INDC(NDS)-0833, 2021). A site's number counts its element's sites in the structure's order.", "The remaining notes are on the crystal's structure and ground state.", "r²SCAN+rVV10 puts Cu's and Ag's filled d levels too high, so such a compound's gap is typically 0.8 to 1.5 eV too narrow, and can close."], "caution": "Some of these results are doubtful; see the notes after them.", "values": {"sites": {"Ag": {"Vzz_1e21_V_per_m2": -11.3, "asymmetry": 0.91}, "C": {"Vzz_1e21_V_per_m2": 2.63, "asymmetry": 0.13}, "O1": {"Vzz_1e21_V_per_m2": 13.4, "asymmetry": 0.46, "Vzz_axis": "along b (towards a neighbouring C)", "isotope": "17O", "quadrupole_coupling_size_MHz": 8.3, "highest_NQR_line_MHz": 2.4}, "O2": {"Vzz_1e21_V_per_m2": 12.0, "asymmetry": 0.58, "Vzz_axis": "towards a neighbouring C", "isotope": "17O", "quadrupole_coupling_size_MHz": 7.45, "highest_NQR_line_MHz": 2.11}}}, "structure": {"cell": {"a": 8.411, "b": 5.643, "c": 6.33, "beta": 100.13}, "sites": [["Ag", "8f", 0.1642, 0.0366, 0.4438], ["C", "4e", 0, 0.5168, 0.25], ["O", "4e", 0, 0.2879, 0.25], ["O", "8f", 0.1277, 0.3697, 0.8346]], "relaxed_in": "r²SCAN+rVV10", "starting_structure": "a calculated one from the Alexandria database"}, "ground_state": {"method": "r²SCAN+rVV10", "program": "dft", "energy_above_hull_meV_per_atom": 27, "magnetic_order": "none"}, "notes_on_the_results": {"notes": ["By Löwdin's projections, O1's p orbital along the axis of Vzz holds 1.43 electrons, and the two across it 1.75 each on average; O2's p orbital along the axis of Vzz holds 1.44 electrons, and the two across it 1.74 each on average. These counts move charge from anions to cations, so they compare only between sites with like neighbours, and to about 0.03 electron. In our tests such counts followed large changes of a gradient, but not always those of about 10%.", "Where the asymmetry is near 1, Vzz's sign and axis say little.", "The remaining notes are on the crystal's structure and ground state.", "The crystal's strongest bonds, judged by their lengths, formed layers before its relaxation, and now form a three-dimensional network.", "The crystal lies 27 meV per atom above another structure of this formula, a measured one (COD 1007035) in space group P2_1/m."]}, "run_times": {"this_property": ["r²SCAN+rVV10 single point with electric field gradients (12 atoms, 288 k-points): 9 s on 16 vCPUs (AMD EPYC).", "r²SCAN+rVV10 single point (12 atoms, 288 k-points): 9 s on 16 vCPUs (AMD EPYC).", "Together these used 4.8 vCPU-minutes."]}}